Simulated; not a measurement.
{"formula": "Rb3RhO3", "space_group": "Cmcm", "property": "electric field gradients and quadrupole couplings", "method": {"name": "r²SCAN", "program": "dft", "known_error": "In our tests on 74 crystals, 83 quadrupole couplings of various elements lay typically 10% from the measured ones, and within 25% four times in five, though small ones can be far off."}, "notes": ["The gradients are for atoms at rest. Vzz is the tensor's principal value of largest size. A coupling is the size of eQVzz/h, for the isotope's tabulated quadrupole moment Q (Stone, IAEA, INDC(NDS)-0833, 2021). A site's number counts its element's sites in the structure's order.", "The remaining notes are on the crystal's structure and ground state.", "In our tests on compounds of Rh, Ir, Pd, Pt or Au with oxygen or a halogen, the gap in r²SCAN was typically 30 to 50% narrower than HSE06's, which may itself be too wide."], "values": {"sites": {"Rb1": {"Vzz_1e21_V_per_m2": -6.36, "asymmetry": 0.26, "Vzz_axis": "along c (towards a neighbouring O)", "isotope": "87Rb", "quadrupole_coupling_size_MHz": 20.5, "highest_NQR_line_MHz": 10.4}, "Rb2": {"Vzz_1e21_V_per_m2": 6.55, "asymmetry": 0.78, "Vzz_axis": "at 36° to its shortest bond (to O)", "isotope": "87Rb", "quadrupole_coupling_size_MHz": 21.1, "highest_NQR_line_MHz": 11.6}, "Rh": {"Vzz_1e21_V_per_m2": -41.8, "asymmetry": 0.09}, "O1": {"Vzz_1e21_V_per_m2": -11.2, "asymmetry": 0.67, "isotope": "17O", "quadrupole_coupling_size_MHz": 6.94, "highest_NQR_line_MHz": 1.94}, "O2": {"Vzz_1e21_V_per_m2": -12.6, "asymmetry": 0.52, "isotope": "17O", "quadrupole_coupling_size_MHz": 7.79, "highest_NQR_line_MHz": 2.23}}}, "structure": {"cell": {"a": 9.262, "b": 11.507, "c": 5.792}, "sites": [["Rb", "4c", 0, 0.1089, 0.25], ["Rb", "8g", 0.1965, 0.3851, 0.25], ["Rh", "4c", 0, 0.7056, 0.25], ["O", "4c", 0, 0.8659, 0.25], ["O", "8g", 0.175, 0.6307, 0.25]], "relaxed_in": "r²SCAN", "starting_structure": "a calculated one from the Alexandria database"}, "ground_state": {"method": "r²SCAN", "program": "dft", "energy_above_hull_meV_per_atom": 0, "magnetic_order": "none"}, "run_times": {"this_property": ["r²SCAN single point with electric field gradients (14 atoms, 120 k-points): 13 s on 4 vCPUs (Intel Xeon)."]}}